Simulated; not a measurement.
{"material": "amorphous Si₅₆B₃₃Ti₁₁ oxide", "family": "silicate glasses and oxynitrides", "design": {"base": "Si", "second": "Ti", "second_percent": 11, "third": "B", "third_percent": 33, "fourth": null, "fourth_percent": 0, "nitrogen": 0}, "nominal_atomic_percent": {"B": 11.64, "O": 64.73, "Si": 19.75, "Ti": 3.88}, "method": "One cell of this glass, which learned potentials quenched from the melt and DFT then relaxed. One cell's values scatter about the glass's. Springs kept the hot anions from pairing. So fast a quench leaves more disorder than a real glass has, and the composition may really crystallise or unmix. VASP then calculated the cells in r²SCAN+rVV10 at one k-point, without spin. A cell counts as relaxed if no force is over 0.15 eV/Å. A learned potential proposes how the ions follow a strain or a field, and directions in which it slides are pinned. That can leave one cell's modulus a fifth too high. The moduli are Voigt's averages, an upper bound. Neighbours are counted within 1.32 times the cation's usual distance to its three nearest anions, and their means are over the cations. The mean bond length averages each kind of bond's median. The formation energy is from the elements' crystals and molecules, whose runs had their own cutoff and k-meshes, with no correction. The electrons' responses are plain r²SCAN's. The spectrum is of independent electrons on a finer mesh, with the empty bands raised by HSE06's shift. Tauc's line is fitted where α is 30,000 to 100,000 per cm, and no gap is given where it ends well below the cells' lowest transitions. The index is at 633 nm, from ε∞ in a finite field, with that spectrum's dispersion.", "check_against_measurements": {"summary": "Against measurements on dense films and bulk glasses of oxides and oxynitrides, this method's mean error, and its root-mean-square error in a change, were: density 1% low and 5% (45 cases); Young's modulus 18% low and 21% (29 cases); index 1% high and 3% (34 cases); dielectric constant κ 3% low and 37% (76 cases); Tauc gap 13% low and 23% (31 cases, and 1 with no value). Over amorphous materials of all sorts, they were 1% high and 2% for 50 bond lengths, and 1% high and 13% for 53 coordination numbers. No formation energy or thermal conductivity was compared.", "properties": {"density": {"bar": "met", "least_change_taken_as_resolved": "12%"}, "Young's modulus": {"bar": "missed, with an error in a change of 21% (23% among films), against a bar of 11% and 64% for predicting no change", "least_change_taken_as_resolved": "26%"}, "refractive index": {"bar": "missed, with an error in a change of 4.1% among films, against a bar of 3.5% and 19% for predicting no change", "least_change_taken_as_resolved": "7%"}, "dielectric constant κ": {"bar": "missed, with an error in a change of 37% (45% among films), against a bar of 15% and 90% for predicting no change", "least_change_taken_as_resolved": "57%"}, "Tauc gap": {"bar": "missed, with an error in a change of 23%, against a bar of 9% and 39% for predicting no change", "least_change_taken_as_resolved": "26%"}, "mean bond length": {"bar": "missed, with an error in a change of 2.7% among films, against a bar of 2% and 22% for predicting no change", "least_change_taken_as_resolved": "4%"}, "mean coordination number": {"bar": "missed, with an error in a change of 13% (15% among films), against a bar of 10% and 69% for predicting no change", "least_change_taken_as_resolved": "17%"}}}, "atoms_in_the_cell": {"B": 12, "O": 66, "Si": 20, "Ti": 4}, "density_g_per_cm3": 2.321, "youngs_modulus_gpa": 53.751, "mean_coordination": 3.694, "mean_bond_length_angstrom": 1.579, "formation_energy_ev_per_atom": -2.827, "static_dielectric_constant": 4.554, "refractive_index": 1.559, "tauc_gap_ev": 5.098, "bulk_modulus_gpa": 31.205, "shear_modulus_gpa": 22.158, "electronic_dielectric_constant": 2.39, "hse06_gap_between_levels_at_gamma_ev": 4.428, "failures": [], "structure_from_the_learned_potential": {"cubic_cell_side_angstrom": 11.141, "positions_angstrom": {"B": [[10.251, 10.989, 4.197], [5.896, 4.983, 1.83], [5.735, 3.763, 6.827], [2.163, 8.587, 2.622], [8.679, 6.605, 9.131], [3.067, 11.017, 0.371], [8.362, 4.957, 1.314], [6.137, 7.593, 4.039], [4.217, 7.444, 7.084], [1.98, 5.13, 4.308], [5.137, 9.531, 6.799], [3.691, 6.563, 1.139]], "O": [[4.109, 8.676, 6.513], [2.492, 6.153, 1.575], [1.632, 8.891, 1.356], [6.444, 11.026, 2.331], [5.075, 6.818, 4.518], [9.622, 5.576, 4.362], [3.295, 4.958, 3.978], [11.031, 10.147, 3.479], [4.9, 2.795, 7.336], [7.117, 1.961, 3.766], [1.308, 7.923, 3.482], [10.303, 11.001, 5.558], [6.918, 4.052, 7.436], [0.654, 10.381, 7.519], [9.74, 7.983, 3.435], [5.346, 4.455, 5.704], [4.036, 10.798, 1.261], [2.562, 1.406, 7.633], [10.927, 3.738, 5.646], [1.599, 5.695, 5.484], [3.966, 7.673, 0.479], [2.931, 10.191, 10.384], [5.405, 7.056, 7.653], [9.965, 7.029, 9.205], [3.152, 6.646, 7.273], [11.054, 1.977, 1.305], [5.511, 0.638, 9.954], [3.15, 5.304, 10.223], [8.752, 6.092, 1.945], [0.361, 5.344, 10.58], [4.864, 10.631, 7.58], [6.009, 2.219, 1.211], [7.592, 0.072, 5.66], [5.947, 8.8, 3.527], [8.817, 2.292, 5.815], [4.759, 5.466, 1.059], [1.956, 1.602, 3.075], [6.447, 9.18, 6.538], [6.996, 4.8, 1.073], [9.131, 9.457, 7.137], [8.3, 5.307, 9.327], [11.12, 8.528, 5.654], [9.299, 0.65, 3.69], [9.245, 4.009, 0.91], [2.607, 4.042, 7.298], [1.32, 7.674, 9.813], [1.723, 0.387, 5.412], [0.04, 1.719, 7.185], [5.698, 6.364, 10.02], [5.119, 3.69, 10.129], [8.442, 1.629, 1.507], [4.06, 0.222, 4.048], [5.693, 9.05, 9.469], [9.887, 3.235, 3.25], [7.632, 2.764, 9.683], [2.095, 3.33, 1.046], [0.788, 5.806, 7.991], [3.243, 2.427, 5.283], [2.099, 0.829, 0.493], [7.377, 6.96, 4.066], [0.95, 4.675, 3.503], [3.396, 8.895, 2.975], [7.738, 7.566, 8.91], [7.338, 10.848, 8.346], [9.491, 3.531, 7.935], [5.762, 4.736, 3.124]], "Si": [[0.321, 6.471, 9.384], [10.107, 2.783, 6.653], [4.84, 5.232, 4.396], [8.197, 1.26, 4.755], [2.776, 1.125, 4.407], [4.741, 5.187, 10.463], [6.987, 1.369, 2.227], [1.517, 1.887, 1.543], [8.061, 3.886, 8.589], [11.108, 8.599, 4.017], [5.825, 10.604, 8.909], [1.262, 0.672, 6.957], [9.662, 2.653, 1.743], [2.037, 5.527, 7.022], [10.617, 9.766, 6.561], [6.132, 7.551, 9.002], [3.329, 2.65, 6.896], [8.831, 6.669, 3.468], [7.695, 10.192, 6.9], [10.63, 4.33, 4.177]], "Ti": [[1.85, 4.924, 0.339], [6.128, 2.248, 10.551], [4.813, 10.174, 2.844], [2.427, 8.582, 10.942]]}}, "structure_relaxed_by_dft": {"cubic_cell_side_angstrom": 11.153, "positions_angstrom": {"B": [[10.273, 11.01, 4.2], [5.907, 4.978, 1.833], [5.745, 3.771, 6.841], [2.167, 8.595, 2.616], [8.684, 6.604, 9.148], [3.08, 11.028, 0.379], [8.389, 4.964, 1.315], [6.139, 7.592, 4.038], [4.229, 7.448, 7.073], [1.978, 5.142, 4.314], [5.12, 9.546, 6.782], [3.712, 6.584, 1.154]], "O": [[4.096, 8.678, 6.493], [2.512, 6.166, 1.583], [1.649, 8.897, 1.343], [6.448, 11.049, 2.341], [5.078, 6.809, 4.504], [9.636, 5.6, 4.375], [3.296, 4.949, 4.004], [11.06, 10.166, 3.485], [4.902, 2.8, 7.347], [7.131, 1.98, 3.769], [1.299, 7.934, 3.472], [10.314, 11.015, 5.563], [6.924, 4.061, 7.46], [0.645, 10.395, 7.528], [9.742, 8.007, 3.441], [5.363, 4.46, 5.715], [4.046, 10.823, 1.278], [2.564, 1.408, 7.641], [10.939, 3.745, 5.65], [1.591, 5.723, 5.484], [3.978, 7.693, 0.481], [2.962, 10.202, 10.396], [5.432, 7.09, 7.638], [9.978, 7.013, 9.21], [3.189, 6.619, 7.278], [11.071, 1.983, 1.331], [5.5, 0.637, 9.967], [3.134, 5.297, 10.263], [8.791, 6.095, 1.948], [0.365, 5.35, 10.609], [4.84, 10.631, 7.591], [6.013, 2.24, 1.218], [7.599, 0.087, 5.653], [5.95, 8.813, 3.548], [8.833, 2.301, 5.825], [4.78, 5.481, 1.054], [1.962, 1.581, 3.084], [6.434, 9.212, 6.507], [7.02, 4.811, 1.092], [9.123, 9.477, 7.128], [8.294, 5.307, 9.356], [11.12, 8.545, 5.654], [9.324, 0.672, 3.695], [9.268, 4.011, 0.9], [2.598, 4.037, 7.261], [1.329, 7.674, 9.821], [1.728, 0.382, 5.422], [0.042, 1.725, 7.191], [5.678, 6.365, 10.008], [5.13, 3.694, 10.145], [8.445, 1.641, 1.512], [4.07, 0.2, 4.063], [5.69, 9.057, 9.483], [9.88, 3.257, 3.255], [7.639, 2.755, 9.698], [2.12, 3.324, 1.069], [0.809, 5.804, 8.011], [3.266, 2.412, 5.281], [2.094, 0.816, 0.503], [7.38, 6.957, 4.051], [0.945, 4.688, 3.503], [3.404, 8.897, 2.976], [7.742, 7.566, 8.925], [7.315, 10.86, 8.336], [9.498, 3.542, 7.947], [5.75, 4.709, 3.123]], "Si": [[0.33, 6.469, 9.4], [10.122, 2.795, 6.666], [4.846, 5.217, 4.4], [8.212, 1.277, 4.758], [2.786, 1.111, 4.413], [4.732, 5.188, 10.476], [6.988, 1.382, 2.232], [1.524, 1.882, 1.554], [8.069, 3.889, 8.61], [11.116, 8.614, 4.017], [5.806, 10.609, 8.919], [1.261, 0.672, 6.967], [9.673, 2.662, 1.749], [2.042, 5.535, 7.019], [10.619, 9.778, 6.572], [6.135, 7.559, 9.008], [3.334, 2.645, 6.894], [8.844, 6.683, 3.466], [7.686, 10.211, 6.89], [10.634, 4.345, 4.184]], "Ti": [[1.844, 4.927, 0.375], [6.133, 2.243, 10.563], [4.823, 10.178, 2.853], [2.443, 8.591, 10.943]]}}, "run_times": ["melt and quench on the learned potential PET-MAD-S 1.6 (with VASP's single points, to correct its pressure), 5 runs (102 atoms): 6,243 to 7,185 s each on 4 vCPUs (AMD EPYC).", "r²SCAN+rVV10 relaxation in VASP, 6 runs (102 atoms): 356 to 779 s each on 16 vCPUs (AMD EPYC, Intel Xeon).", "r²SCAN response to a field in VASP, 4 runs (102 atoms): 955 to 2,642 s each on 16 vCPUs (AMD EPYC, Intel Xeon).", "r²SCAN+rVV10 force constants in VASP, 4 runs (102 atoms): 492 to 704 s each on 16 vCPUs (AMD EPYC, Intel Xeon).", "r²SCAN+rVV10 elastic constants in VASP, 6 runs (102 atoms): 813 to 2,664 s each on 16 vCPUs (AMD EPYC, Intel Xeon).", "HSE06 levels in VASP, 4 runs (102 atoms): 145 to 294 s each on 16 vCPUs (AMD EPYC, Intel Xeon).", "r²SCAN optical spectrum in VASP, 4 runs (102 atoms): 525 to 1,085 s each on 16 vCPUs (AMD EPYC).", "r²SCAN response to a field in VASP (again, by damped steps, as the Born charges had missed their sum rule), 3 runs (102 atoms): 1,879 to 2,335 s each on 16 vCPUs (AMD EPYC).", "melt and quench on the learned potential PET-MAD-S 1.6 (102 atoms): 7,324 s on 4 vCPUs (AMD EPYC)."]}